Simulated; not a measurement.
{"molecule": "In(OSiH3)", "what": "The cross section and rate for the ionisation of (siloxo)indium by electrons, with its polarisability, in the gas", "formula": "H3InOSi", "ligands": {"OSiH3": "siloxo"}, "about": "Each species is calculated as one molecule in vacuum, in its lowest form found. Molecules are chosen to fill series, and some have never been made.", "series": ["The ions of M(OSiH3), in the gas", "The ions of InX, in the gas", "The ions of InMeₙ(OSiH3), in the gas"], "method": {"structure": "The lowest form found of the neutral, a singlet, from starts that the learned potential OrbMol-v2 proposed. It was relaxed in ωB97X-D3(BJ), in PySCF.", "cross_section": "The binary-encounter-Bethe (BEB) model of Kim and Rudd (Phys. Rev. A 50, 3954), a formula with no fitted constant, on the binding and kinetic energies of Hartree–Fock orbitals from PySCF 2.15.1. Those are in def2-TZVP. The level with the largest share (96%) of the orbital that ωB97X-D3(BJ)'s ion lacks is moved to ωB97M-V's vertical ionisation energy, as is any that lies above that, and the others keep Hartree–Fock's energies, which are often too deep. The rates depend strongly on those levels, so they're rougher than the peak. It's the total over all the ions that a collision gives, but leaves out excitation followed by autoionisation. Orbitals of like energies are listed together. Atoms beyond Ne have that basis uncontracted, and SBKJC core potentials, after Huo and Kim (Chem. Phys. Lett. 319, 576). Ionisation from those cores is left out.", "on_G₀W₀'s_levels": "The same sum, on ωB97X-D3(BJ)'s orbitals in that basis, with their binding energies from PySCF's G₀W₀ (density-fitted, by analytic continuation), and with no level moved. Each estimates a band of the photoelectron spectrum, without spin–orbit coupling, though beyond about 20 eV a real band often breaks up into satellites. Levels that DFT puts deeper than 40 eV only keep DFT's energies, and are marked so. A level's make-up is Löwdin's, in the free atoms' orbitals.", "dipole_and_polarisability": "ωB97M-V without its VV10 term, in PySCF, with all electrons in x2c-TZVPPall and diffuse functions. The polarisability is the electronic part alone, from the dipole in small static fields."}, "checks_against_measurements": ["On 13 measured peak cross sections of main-group molecules (etchants, CO2 and halides of Si, Ga, Ge and Sn), BEB on Hartree–Fock's levels is off by a mean of 1.54 Å² (20.6%), and it misses the limits that were set beforehand (20% in values, 50% in their differences, and 85% of those with the right sign). Its mean signed error is -9.8%, and its largest is 3.71 Å². Its differences between related molecules are 38% off, and 10 of the 11 that are clearly not zero have the right sign. On those 13, BEB on G₀W₀'s levels is off by 22.7%, and misses the limits too. On 7 more (alcohols, oxides of nitrogen and C2H2), which are too few to judge, the two are off by 12.5% and 20.6%, or 16.1% and 19.5% with a rough value for SiMe4.", "The rates, and the cross sections away from the peak, aren't checked.", "On 240 measured photoelectron bands up to 20 eV, of 50 small closed-shell molecules with no metal (matched in order), G₀W₀ is off by a mean of 0.24 eV (1.6%) and at most 1.0 eV, which passes the limit of 3% that was set beforehand. On 58 measured first bands of closed shells, many with heavy atoms, G₀W₀ is off by a mean of 0.15 eV (1.3%) and at most 0.5 eV, which passes the limit of 3% that was set beforehand. Radicals' aren't checked.", "On 16 measured polarisabilities (of hydrides, halides, three metallocenes and OsO4), ωB97M-V is off by a mean of 0.31 Å³ (3.6%), which passes the limit of 6% that was set beforehand, as do its trends. It had no case like this one, so this counts as unchecked."], "vertical_ionisation_energy_eV": {"ωB97M-V": 9.82, "PBE0-D3(BJ)": 9.56, "r²SCAN-D4": 9.43, "B2GP-PLYP-D3(BJ)": 9.83, "CCSD(T)": 9.88}, "Hartree–Fock_orbitals_[binding_eV,kinetic_eV,electrons]": [[9.3, 21.8, 2, "moved to the ionisation energy"], [11.4, 32.4, 4], [13.9, 37.3, 4], [15.3, 37.7, 2], [18.8, 25.8, 2], [27.8, 122.2, 10], [34.3, 72.7, 2], [97.3, 89.5, 6], [144.6, 59.7, 2], [557.9, 794.4, 2]], "BEB_cross_section_Å²": {"10 eV": 0.0296, "12 eV": 0.49, "15 eV": 1.67, "20 eV": 3.79, "30 eV": 6.57, "50 eV": 8.91, "70 eV": 9.43, "100 eV": 9.21, "200 eV": 7.47, "500 eV": 4.54, "1000 eV": 2.8}, "its_peak": {"eV": 74, "Å²": 9.44}, "BEB_rate_coefficient_for_Maxwellian_electrons_m³_per_s": {"kT = 2 eV": {"value": 2.7e-16, "with_the_methods'_highest_and_lowest_ionisation_energies": [2.6e-16, 3.2e-16]}, "kT = 3 eV": {"value": 2.2e-15, "with_the_methods'_highest_and_lowest_ionisation_energies": [2.1e-15, 2.4e-15]}, "kT = 5 eV": {"value": 1.4e-14, "with_the_methods'_highest_and_lowest_ionisation_energies": [1.4e-14, 1.5e-14]}, "kT = 10 eV": {"value": 6.8e-14, "with_the_methods'_highest_and_lowest_ionisation_energies": [6.8e-14, 7e-14]}}, "on_G₀W₀'s_levels": {"G₀W₀_levels_[binding_eV,kinetic_eV,electrons,make-up]": [[9.8, 28.1, 2, "67% In 5s"], [10.5, 39.1, 4, "49% O 2p, 38% H 1s"], [12.7, 31.3, 4, "42% O 2p, 29% Si 3p"], [14.1, 37.6, 2, "44% O 2p, 20% In 5s"], [17.3, 24.3, 2, "34% Si 3s, 31% H 1s"], [24.7, 120.5, 10, "98% In 4d"], [28.8, 73.2, 2, "76% O 2s"], [85.0, 89.8, 6, "100% In 4p", "DFT's"], [128.2, 60.5, 2, "100% In 4s", "DFT's"], [521.6, 793.9, 2, "100% O 1s", "DFT's"]], "BEB_cross_section_Å²": {"10 eV": 0.0259, "12 eV": 0.651, "15 eV": 2.09, "20 eV": 4.45, "30 eV": 7.52, "50 eV": 10.1, "70 eV": 10.6, "100 eV": 10.3, "200 eV": 8.33, "500 eV": 5.04, "1000 eV": 3.1}, "its_peak": {"eV": 73, "Å²": 10.6}, "BEB_rate_coefficient_for_Maxwellian_electrons_m³_per_s": {"kT = 2 eV": 3.4e-16, "kT = 3 eV": 2.6e-15, "kT = 5 eV": 1.6e-14, "kT = 10 eV": 7.8e-14}, "agreement": "Its first level, at 9.82 eV, is within 1% of ωB97M-V's vertical ionisation energy. Its peak is 12% above that on Hartree–Fock's levels, and its rate at kT = 3 eV is 22% above theirs."}, "in_ωB97M-V": {"dipole_moment_D": 3.13, "mean_polarisability_Å³": 10.9}, "atoms_in_ωB97X-D3(BJ)_Å": "In 0.000 0.000 0.000; Si 1.090 -1.467 -3.135; O 0.644 -0.801 -1.733; H 0.791 -0.569 -4.287; H 2.553 -1.753 -3.163; H 0.381 -2.755 -3.381", "run_times": ["ωB97X-D3(BJ) relaxations of a neutral species, with its vibrations, and its single points in four functionals and with spin–orbit coupling, and its ions at that structure, its Hartree–Fock orbitals and its dipole in small fields, in PySCF (6 atoms): 259 s on 4 vCPUs (Intel Xeon).", "ωB97X-D3(BJ) single points of a neutral and its cation, with the neutral's Hartree–Fock orbitals and G0W0 levels, in PySCF (6 atoms): 21 s on 4 vCPUs (AMD EPYC)."]}